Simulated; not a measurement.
{"formula": "KGaNpO5", "space_group": "C2/c", "property": "relaxed structure and formation energy", "method": {"name": "r²SCAN", "program": "dft", "known_error": "On compounds of Pa to Cm in our tests, with or without rVV10, it missed over 50 measured formation enthalpies by 0.07 to 0.08 eV per atom and 147 volumes by 2.2% on average."}, "notes": ["A learned potential took the relaxation's first steps, and DFT finished it. No distortion of lower symmetry was looked for, except any that an order of spins or orbitals brings, so the crystal may be unstable against one.", "The values with spin–orbit coupling rest on a further run, with no atom moved and the spins started along c. All the others leave it out. With Pa to Cm we haven't tested the coupling's effect on the formation energy against measurement, and it can differ much between functionals and between programs.", "The hull is built from a list of measured and predicted phases of these elements, in the same method. Most of those were relaxed by a learned potential and then loosely by DFT, which in a few left the potential's cell as it was.", "In our tests the cohesive energies of Th to Cm missed by up to 1 eV per atom.", "A label such as O1 counts that element's sites, in the structure's order.", "The formation energy is relative to bcc K, α-Ga, α-Np and O₂ molecules.", "Our list of phases has no other structure of this formula, so none was compared.", "A partly filled 5f shell has several states in r²SCAN, and a calculation can end in one that is up to 0.1 eV per atom above the lowest, with another gap and another ranking of the magnetic orders.", "The moments on neptunium are the spins alone, without the orbital moment, which opposes the spin and is usually as large or larger. The real moments on neptunium, and their order, may be quite different, or they may vanish.", "Neptunium has no stable isotope, so this crystal is radioactive.", "Its gap is called direct or indirect in the zone of the magnetic cell, which is twice as large as the crystal's primitive cell and folds its bands. r²SCAN puts the filled 5f levels of neptunium too high and the empty ones too low, so the real gap may be much wider than r²SCAN's, as it was by 1.5 to 2 eV in our tests of three dioxides.", "With spin–orbit coupling a gap in r²SCAN is usually too narrow, so it needn't be nearer the real one than the gap without.", "r²SCAN can choose the wrong magnetic order, or give one to a crystal that really has none."], "caution": "Some of these results are doubtful; see the notes after them.", "values": {"formation_energy_eV_per_atom": -2.561, "energy_above_hull_meV_per_atom": 81, "cohesive_energy_eV_per_atom": 5.34, "band_gap_eV": 1.87, "gap_is_direct": true, "least_direct_gap_eV": 1.87, "density_g_per_cm3": 5.69, "volume_Å3_per_atom": 15.53, "magnetic_order": "antiferromagnetic", "kind_of_order_is_decided_in_this_method": true, "net_moment_μB_per_formula_unit": 0.0, "formation_energy_with_spin_orbit_eV_per_atom": -2.598, "band_gap_with_spin_orbit_eV": 1.59, "dimensions_of_bonding": 3, "is_polar": false, "nearest_neighbours_Å": {"Ga–O": 1.85, "Np–O": 2.05, "K–O": 2.58}, "neighbours": {"K": "7 O at 2.58 to 2.94 Å", "Ga": "4 O at 1.85 Å [GaO₄ tetrahedron, angles 103 to 111°]", "Np": "6 O (2 at 2.05, 2 at 2.06 and 2 at 2.07 Å) [NpO₆ octahedron]", "O1": "2 Np at 2.07 Å (146° apart) and 1 K at 2.58 Å", "O2": "1 Ga at 1.85 Å, 1 Np at 2.06 Å and 2 K at 2.72 and 2.94 Å", "O3": "1 Ga at 1.85 Å, 1 Np at 2.05 Å and 1 K at 2.68 Å"}, "shortest_distances_of_other_pairs_Å": {"K–Ga": 3.41, "Ga–Np": 3.56, "K–Np": 3.67, "Np–Np": 3.97}, "lowest_mixture_of_other_formulas": [{"formula": "K2Np2O7", "space_group": "Imma", "share_of_atoms": 0.688, "formation_energy_eV_per_atom": -2.895, "structure_is_from": "Alexandria"}, {"formula": "Ga2O3", "space_group": "C2/m", "share_of_atoms": 0.312, "formation_energy_eV_per_atom": -2.087, "structure_is_from": "the Materials Project"}], "energy_above_that_mixture_meV_per_atom": 81}, "structure": {"cell": {"a": 7.291, "b": 9.544, "c": 7.936, "beta": 115.84}, "sites": [["K", "4e", 0, 0.3333, 0.25], ["Ga", "4e", 0, 0.6902, 0.25], ["Np", "4a", 0, 0, 0], ["O", "4e", 0, 0.0634, 0.25], ["O", "8f", 0.0889, 0.198, 0.6097], ["O", "8f", 0.2052, 0.4304, 0.9008]], "relaxed_in": "r²SCAN", "before_relaxation": {"source": "a calculated one from the Alexandria database", "space_group": "C2/c", "cell": {"a": 7.417, "b": 9.657, "c": 8.037, "beta": 116.24}, "sites": [["K", "4e", 0, 0.3312, 0.25], ["Ga", "4e", 0, 0.6894, 0.25], ["Np", "4a", 0, 0, 0], ["O", "4e", 0, 0.0603, 0.25], ["O", "8f", 0.0843, 0.1984, 0.6075], ["O", "8f", 0.2067, 0.4324, 0.8962]]}}, "notes_on_the_results": {"notes": ["Through its 4 O, Ga shares corners with 4 Np. Through its 6 O, Np shares corners with 4 Ga and 2 Np (Np–O–Np 146°). That count leaves out K.", "Its band edges weren't searched for again with spin–orbit coupling, so its gap with that may be too wide."]}, "run_times": {"relaxation_and_ground_state": ["The learned potential PET-OMat, first guess at the structure, which DFT may not use (16 atoms): 8 s on 4 vCPUs (AMD EPYC).", "r²SCAN single point, 5 runs (16 atoms): from 22 s (45 k-points, light settings) to 52 s (36 k-points, spin-polarised) on 4 vCPUs (Intel Xeon), summing to 3.5 min.", "r²SCAN single point, 18 runs (spin-polarised): from 14 s to 96 s (both of those: 32 atoms, 24 k-points, light settings) on 16 vCPUs, summing to 13 min.", "r²SCAN relaxation (16 atoms, 36 k-points, spin-polarised, 8 steps): 86 s on 16 vCPUs (Intel Xeon).", "r²SCAN single point with band energies, 3 runs (32 atoms, spin-polarised): from 34 s (16 k-points, bands at 10 k-points) to 98 s (80 k-points, bands at 70 k-points) on 16 vCPUs (Intel Xeon), summing to 3.1 min.", "r²SCAN+SOC single point with band energies (32 atoms, 16 k-points, bands at 10 k-points): 7.9 min on 16 vCPUs (Intel Xeon).", "Together these used 7.2 vCPU-hours."]}}